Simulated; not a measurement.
{"formula": "Sr2Pb2CuFeO6", "space_group": "Pnc2", "property": "magnetic ordering temperature, exchange couplings and magnons", "method": {"name": "r²SCAN linear response, with a classical Monte Carlo", "program": "The DFT code and UppASD 6.0.2"}, "notes": ["The spins are turned slightly, with all the electrons free to relax, and the energy is mapped on E = −Σ J e·e over pairs of unit vectors, so a positive J favours parallel spins.", "The magnons are from linear spin-wave theory without anisotropy.", "The response leaves out the U with which the crystal was relaxed.", "The Curie–Weiss temperature is much rougher than an ordering temperature, and can have the wrong sign where couplings compete.", "A coupling's neighbours are the number of such pairs that an atom of its first site has, on average.", "With the same couplings, quantum spins S would have mean-field and Curie–Weiss temperatures (S + 1)/S times as large as these classical ones.", "The values leave out spin–orbit coupling.", "The remaining notes are on the crystal's structure and ground state.", "r²SCAN binds monovalent Cu in oxides too weakly against divalent Cu and the metal, by about 0.1 eV for each Cu atom in our test against measurement. So it makes Cu₂O unstable against CuO and Cu, though the real one is stable.", "In our tests on oxides, the gap in r²SCAN with a U missed measured ones by 0.5 eV on average, and was about as often too wide as too narrow.", "With spin–orbit coupling a gap in r²SCAN+U is usually too narrow, so it needn't be nearer the real one than the gap without.", "r²SCAN+U can choose the wrong magnetic order, or give one to a crystal that really has none."], "caution": "Some of these results are doubtful; see the notes after them.", "structure": {"cell": {"a": 12.217, "b": 5.567, "c": 5.482}, "sites": [["Sr", "4c", 0.3577, -0.0005, 0], ["Pb", "4c", 0.1461, 0.0118, 0.4881], ["Cu", "2a", 0, 0, 0.0276], ["Fe", "2b", 0.5, 0, 0.4991], ["O", "4c", 0.1463, 0.0785, 0.0463], ["O", "4c", 0.3226, -0.0085, 0.4992], ["O", "4c", 0.4981, 0.2499, 0.2489]], "relaxed_in": "r²SCAN+U (U = 2.5 eV on Fe)", "starting_structure": "a measured one from the Crystallography Open Database"}, "values": {"neel_temperature_K": 357, "mean_field_temperature_K": 734, "curie_weiss_temperature_K": -667, "model_keeps_the_order": true, "magnon_bandwidth_meV": 82, "fastest_magnon_speed_km_per_s": 35, "slowest_magnon_speed_km_per_s": 7.8, "mean_spins_with_what_they_induce_μB": {"Fe": 4.77}, "chief_couplings": [{"pair": "Fe–Fe", "distance_Å": 3.91, "neighbours": 4, "spins": "opposed", "J_meV": -44.6}, {"pair": "Fe–Fe", "distance_Å": 5.57, "neighbours": 2, "spins": "parallel", "J_meV": 0.9}, {"pair": "Fe–Fe", "distance_Å": 7.81, "neighbours": 4, "spins": "parallel", "J_meV": 1.3}, {"pair": "Fe–Fe", "distance_Å": 12.22, "neighbours": 2, "spins": "opposed", "J_meV": -1.9}]}, "ground_state": {"method": "r²SCAN+U", "program": "dft", "energy_above_hull_meV_per_atom": 5, "magnetic_order": "antiferromagnetic"}, "notes_on_the_results": {"notes": ["In this calculation it is an insulator.", "All of one atom's couplings add up to: Fe +190 meV. In such a sum each counts as positive where it favours this order. The model fades them out between 7 and 14 Å, and each sum is of the faded ones, though the chief couplings are given whole. In the model, parallel spins lie 181 meV per spin above this order, with the structure held.", "In the model this order is stable against every small turn, so no spiral, canting or other order lies lower.", "In one direction its order has next to no stiffness, since its layers or chains are hardly coupled or since couplings cancel, and a lone layer or chain of such spins never quite orders. So the Monte Carlo's figure is only an estimate: the temperature at which the order spreads across the finite sample that was simulated, or across one of its layers. Whether and where the real crystal orders would depend on its anisotropy and on quantum fluctuations, which are left out.", "The response is on a k-mesh of 30 points, with a smearing of 0.05 eV.", "For Cr, Mn, Fe and Ni, r²SCAN's couplings are usually too strong (judging by Alaei et al., arXiv:2504.15764). Classical spins order too low, which partly hides that in the temperature.", "The remaining notes are on the crystal's structure and ground state.", "The ground state's band edges weren't searched for again with spin–orbit coupling, so its gap with that may be too wide."]}, "run_times": {"this_property": ["r²SCAN single point (48 atoms, 24 k-points, spin-polarised, light settings): 37 s on 16 vCPUs (AMD EPYC).", "r²SCAN single point with exchange couplings (48 atoms, 30 k-points, spin-polarised): 4.6 min on 16 vCPUs (Intel Xeon).", "UppASD, classical Heisenberg Monte Carlo temperature scan with the model's ground state and spin waves (4 spins and 116 couplings per cell, supercells of some thousands of spins): 4.5 min on 2 vCPUs (AMD EPYC).", "Together these used 92 vCPU-minutes."]}}